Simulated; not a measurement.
{"formula": "Cu2AmO2(PO4)2", "space_group": "C2/m", "property": "refractive index and optical absorption", "method": {"name": "r²SCAN by independent particles, moved to HSE06's gap, without excitons, local fields, phonons or spin–orbit coupling", "program": "dft", "known_error": "We have no test on magnets, and in our tests on 54 other crystals with direct gaps over 1.2 eV, it missed the refractive index measured below the gap by 3% on average."}, "notes": ["Spin–orbit coupling, which is left out, splits a partly filled f shell, and may change the gap and this spectrum markedly.", "The onsets share the error of HSE06's gap. We have no test on such magnets, and in our tests on four magnetic dioxides of actinides HSE06 missed the measured gap by 0.3 eV on average.", "The remaining notes are on the crystal's structure and ground state.", "Nearly all the compounds of Am from which the hull is built are copies of like elements' compounds, so a missing competing phase is likelier than usual.", "A partly filled 5f shell has several states in r²SCAN, and a calculation can end in one that is up to 0.1 eV per atom above the lowest, with another gap and another ranking of the magnetic orders. In our tests against measurement, r²SCAN bound trivalent americium too weakly, by about 0.8 eV for each Am atom, and tetravalent by 0.4. So it can make americium divalent where it really isn't.", "The ground state's moments on americium are the spins alone, without the orbital moments that spin–orbit coupling brings. In trivalent americium, the usual kind, the orbital moment cancels the spin, so americium may really have no moment.", "r²SCAN puts the filled 5f levels of americium too high and the empty ones too low, so the real gap may be much wider than r²SCAN's, as it was by 1.5 to 2 eV in our tests of three dioxides.", "r²SCAN can choose the wrong magnetic order, or give one to a crystal that really has none."], "structure": {"cell": {"a": 13.934, "b": 5.825, "c": 5.008, "beta": 105.33}, "sites": [["Cu", "4e", 0.25, 0.25, 0], ["Am", "2c", 0, 0, 0.5], ["P", "4i", 0.3476, 0, 0.5732], ["O", "4i", 0.0809, 0, 0.8322], ["O", "4i", 0.2797, 0, 0.2671], ["O", "4i", 0.2756, 0, 0.7674], ["O", "8j", 0.0924, 0.2815, 0.3745]], "relaxed_in": "r²SCAN", "starting_structure": "a guess, made by putting other elements into another crystal's structure, with its cell estimated from like compounds, by learned potentials and a fit to DFT's volumes"}, "values": {"refractive_index_at_long_wavelengths": 1.91, "electronic_permittivity": 3.63, "refractive_index_at_589_nm": 1.99, "refractive_index_at_589_nm_by_polarisation": {"at 17° from a": 1.86, "along b": 2.01, "at 32° from c": 2.1}, "birefringence_at_long_wavelengths": 0.223, "birefringence_at_589_nm": 0.235, "abbe_number": null, "onset_of_direct_absorption_at_1_per_μm_eV": 2.82, "onset_above_band_gap_eV": 0.12, "onset_of_direct_absorption_at_10_per_μm_eV": 3.42, "direct_absorption_at_589_nm_per_μm": 0, "efficiency_of_an_ideal_solar_cell_0.5_μm_thick_by_direct_absorption_percent": 6.4}, "ground_state": {"method": "r²SCAN", "program": "dft", "energy_above_hull_meV_per_atom": 32, "magnetic_order": "antiferromagnetic"}, "notes_on_the_results": {"notes": ["Every transition is moved up by 1.52 eV, which makes the least direct gap 2.73 eV, as in HSE06. The band gap in HSE06 is 2.71 eV, and without phonons nothing is absorbed between the two.", "The transition across r²SCAN's least direct gap is forbidden or nearly so: its Kane energy 2|p|²/m is under 0.01 eV. No transition at that point up to 3.0 eV higher has a mean Kane energy of 1 eV.", "Some polarisation reaches 1 per μm at 2.79 eV, and at 3.01 eV all of them do, a spread of 0.23 eV. The first polarisation lies along b and the last at 41° from c, 90° apart.", "Up to 10 eV, the mean ε₂, smoothed by 0.1 eV, has peaks of 2.5 at 3.5 eV, 2.3 at 4.1 eV, 1.6 at 7.1 eV and 1.5 at 9.0 eV.", "The mean index rises by 0.0960 from 656 to 486 nm, for an Abbe number of 10.4, which doesn't count, since the crystal absorbs at or near those wavelengths.", "Sunlight (AM1.5G) offers 3.9 mA/cm² above the band gap of 2.71 eV, of which a film 500 nm thick on a mirror, with no reflection at its front, absorbs 2.9. With only the radiative loss of a perfect absorber with that gap, a film's efficiency would be 6.4%. That is as uncertain as the absorption near the edge.", "The shift exceeds the gap that it corrects, so the strength of the absorption near the edge is uncertain. Where that absorption is strong, the index is uncertain too, even at long wavelengths. In a magnet one shift for all transitions is crude, and those within an ion's own shell, which colour many such crystals, are missing. Its magnetic order, with its orbitals, has less symmetry than the given structure, and so adds to any difference between polarisations. Domains, or warmth, would average that part out. Local fields, which are strong in a molecule or a molecular ion, would lower the index most along its bonds, and can halve the birefringence. With Am, spin–orbit coupling could lower the edge by anything from almost nothing to about 1.2 eV, and no value from this spectrum is corrected for that. If p, d or f levels of Am form a band edge, spin–orbit coupling mixes them, which can brighten a weak or forbidden transition, though not one that parity forbids, and can shrink the spread between polarisations. r²SCAN misplaces the f levels of Am, so the transitions from or to them are unreliable."]}, "run_times": {"this_property": ["HSE06 single point with band energies, 2 runs (30 atoms, 24 k-points, bands at 3 k-points, spin-polarised): 14 to 16 min each on 16 vCPUs (Intel Xeon).", "PBEsol+U single point, 2 runs (30 atoms, 9 k-points, spin-polarised): 73 s to 1.8 min each on 4 vCPUs (Intel Xeon).", "PBEsol+U search for the lowest filling of the orbitals (30 atoms, 9 k-points, spin-polarised, light settings): 4.0 min on 4 vCPUs (Intel Xeon).", "r²SCAN single point with independent-particle optics, 2 runs (30 atoms, 108 k-points, spin-polarised): 3.5 min (1 k-point for the optics, 62 empty bands) and 26 min (110 empty bands, k·p interpolation between the k-points) on 16 vCPUs (Intel Xeon).", "Together these used 16 vCPU-hours."]}}